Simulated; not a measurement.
{"material": "amorphous SiO₂/largely crystalline HfO₂ with an oxide layer of Pb", "family": "dipole layers between amorphous silica and largely crystalline hafnia", "design": {"dopant": "Pb", "codopant": null, "share": 50}, "added_cations_1e14_per_cm2": {"Pb": 7.26}, "method": "Learned potentials made this structure. NEP89 quenched the two films, and PET-MAD relaxed them, and then, with every mass set to 25 u, melted the middle of the stack at 5000 K, held it at 3200 K for 4.5 ps, cooled it to 1400 K in 9 ps and then to 100 K, and relaxed it. r²SCAN at 500 eV (PAW, Γ point, dipole correction) then relaxed it for up to 12 steps, towards 0.12 eV/Å. Atoms tagged 0 stayed where the potentials put them, and those tagged 2 moved as one body. The undoped stacks' and crystalline oxides' values were calculated beforehand in the DFT code, with the same PAW files. A threshold shift is the vacuum step of a blank, which is the same stack with a layer of HfO₂, less this stack's.", "check_against_measurements": "This method missed its check: for six elements, differences between mean shifts were 0.32 V off, where 0.25 was allowed and predicting no change gives 0.44. That supports a large change's direction, and not its size. The other quantities are unchecked. No measured shift was compared for Pb.", "limits": "There is no silicon channel, gate metal or fixed charge, and the layer was put at the interface by hand. The potentials have no explicit long-range electrostatics. PET-MAD's energies favour large dipoles more than r²SCAN's do, so it probably exaggerates differences between layers. The slab's free faces can set its gap. The melt's height is fixed by an assumed volume for each oxide, which the added thickness mostly repeats.", "note": "This is one small glass. Its step scatters from glass to glass by 0.6 to 1.2 V, depending on the layer, so only the mean of many is a prediction. A state's shares are as the DFT code divides it among the atoms, and another division would give other shares.", "zero_of_the_shifts": "The blank only adds HfO₂ to HfO₂, which should shift nothing, yet its vacuum step lies 0.26 ± 0.05 V from that of the stack with no layer, for an unknown cause. So the zero of these shifts is unsure by about that much, and those from the blank were mostly more negative than the measured ones.", "threshold_shift_of_all_cells_V": {"mean": -0.876, "standard_error": 0.071, "cells": 128, "mean_from_the_stack_with_no_layer": -0.611}, "r2SCAN": {"vacuum_step_hafnia_less_silica_eV": -0.867, "slab_gap_eV": 3.011, "highest_filled_state_shares": {"Si": 0.04, "O": 0.92, "Hf": 0.0, "Pb": 0.03}, "lowest_empty_state_shares": {"Si": 0.02, "O": 0.36, "Hf": 0.02, "Pb": 0.6}, "threshold_shift_V": -0.673, "largest_force_left_eV_per_angstrom": 0.109, "dopants": {"Pb": {"effective_coordination_number": 3.42, "oxygen_bond_angstrom": 2.328, "share_of_its_oxygens_on_Si": 0.48, "share_of_its_oxygens_on_Hf": 0.62}}, "Si_O_Si_bridges": 43, "oxygens_on_one_Si": 10, "O_O_bonds": 0}, "structure_from_the_learned_potentials": {"cell_angstrom": [10.5, 10.5, 30.0], "elements": "Si O Si O O O O Si Si Si O Si Si O O O O O Si O O O Si Si O O Si O O Si Si O Si O O O O O Si O O Si O O O O O Si Si O O O O Si Si O O O O O O Si Si O O O O Si O Si O O O Hf Hf O Hf Hf O Hf Hf O O O O O O O O O Hf Hf Hf O O O O O O O Hf Hf Hf Hf O O O O Hf O O O Hf O O Hf O O O O O Hf O O O O O Hf O O O O Hf O Hf Hf Hf Hf O O O O O Hf Pb Pb Pb O O O Pb O O Pb Pb Pb O O Pb O", "tags": "1111100100001101100111010101011000010011100001010010110000011100101110112221112112112111112221111212111212121111121222121121221211121111121112211111111111111111", "positions_angstrom": [[6.387, 6.901, 9.672], [8.257, 9.617, 11.855], [2.202, 5.008, 11.742], [3.421, 0.97, 12.215], [7.238, 0.416, 9.845], [4.228, 0.771, 6.069], [3.615, 0.023, 8.423], [10.23, 6.335, 10.212], [8.544, 1.323, 6.185], [1.654, 8.799, 6.689], [7.317, 7.693, 6.166], [6.32, 3.353, 6.221], [7.678, 4.607, 11.006], [7.232, 3.414, 10.014], [10.498, 6.438, 8.61], [6.585, 5.86, 10.928], [9.036, 5.298, 10.517], [3.289, 8.769, 6.52], [4.272, 9.977, 7.038], [6.739, 8.357, 10.219], [10.285, 2.376, 11.098], [4.45, 0.408, 15.027], [1.027, 1.058, 5.9], [5.85, 3.002, 9.263], [3.034, 5.487, 8.086], [5.01, 1.915, 10.122], [7.544, 6.204, 6.809], [9.887, 7.826, 10.773], [8.376, 9.32, 8.049], [4.871, 1.282, 11.626], [6.551, 3.348, 13.502], [3.107, 3.1, 7.195], [0.102, 6.146, 7.03], [7.594, 2.522, 5.636], [7.888, 10.376, 5.769], [7.17, 2.543, 14.759], [9.104, 5.886, 6.502], [1.35, 9.315, 8.231], [1.176, 2.602, 10.368], [9.803, 10.337, 9.879], [0.946, 5.815, 11.117], [2.081, 4.222, 7.73], [1.308, 1.248, 7.506], [0.946, 4.78, 6.723], [2.177, 1.953, 5.122], [2.133, 3.409, 11.467], [8.712, 1.345, 7.829], [6.904, 9.773, 10.948], [7.343, 9.203, 6.769], [6.665, 4.953, 6.228], [5.694, 2.297, 12.595], [1.139, 9.95, 5.642], [5.6, 10.298, 11.684], [4.02, 5.599, 9.342], [8.544, 0.18, 8.953], [5.803, 9.532, 7.161], [6.145, 2.661, 7.699], [0.892, 7.412, 6.381], [7.179, 6.339, 8.387], [7.682, 4.054, 12.534], [1.326, 3.605, 9.051], [9.766, 9.382, 11.186], [2.012, 0.276, 8.617], [4.918, 3.121, 5.384], [3.45, 5.633, 10.856], [10.025, 1.533, 5.54], [1.818, 1.106, 9.981], [5.439, 9.671, 15.392], [4.98, 4.344, 9.225], [3.613, 2.255, 5.895], [4.836, 6.984, 9.233], [4.331, 8.771, 16.238], [2.076, 9.644, 23.029], [9.082, 7.973, 24.159], [0.343, 5.536, 22.551], [0.389, 3.738, 21.306], [9.149, 2.648, 21.957], [8.033, 1.397, 16.19], [9.091, 4.547, 23.057], [3.0, 4.575, 19.517], [5.729, 7.801, 20.352], [7.333, 6.728, 24.287], [8.094, 7.652, 16.451], [7.403, 1.066, 21.678], [5.58, 1.58, 23.734], [1.868, 1.317, 15.718], [5.926, 10.066, 19.255], [9.282, 5.332, 18.699], [8.91, 2.374, 19.866], [5.457, 1.965, 20.071], [3.823, 0.245, 23.566], [7.324, 0.244, 23.578], [5.579, 7.981, 24.153], [0.431, 6.42, 20.66], [3.794, 3.732, 21.43], [1.168, 9.326, 19.917], [8.557, 0.06, 18.138], [3.834, 9.167, 24.869], [4.581, 4.645, 18.587], [9.083, 1.577, 23.75], [9.988, 3.381, 18.474], [2.34, 2.138, 17.572], [4.087, 0.412, 19.756], [3.843, 5.539, 22.55], [3.809, 6.211, 20.657], [2.082, 1.581, 23.732], [1.439, 3.98, 18.148], [2.071, 7.074, 22.353], [7.396, 8.787, 17.922], [3.681, 1.041, 21.722], [3.886, 2.993, 16.596], [3.913, 8.894, 20.395], [2.017, 2.537, 21.9], [5.593, 4.553, 23.046], [7.19, 6.076, 20.619], [0.322, 0.243, 23.576], [5.573, 7.073, 22.347], [3.832, 6.726, 24.29], [5.521, 4.474, 14.045], [0.328, 9.163, 24.878], [1.022, 9.156, 16.874], [7.24, 1.178, 19.512], [7.322, 9.166, 24.878], [3.181, 0.32, 17.976], [2.092, 4.551, 23.048], [0.333, 6.722, 24.296], [7.333, 3.586, 21.638], [7.348, 5.537, 22.549], [0.358, 1.265, 21.797], [8.996, 0.256, 14.862], [2.28, 9.127, 14.151], [5.581, 9.646, 23.017], [2.616, 9.927, 15.853], [9.508, 8.112, 18.547], [0.133, 9.979, 18.4], [9.001, 6.867, 20.113], [5.592, 2.708, 21.996], [2.078, 7.976, 24.158], [5.79, 7.449, 18.388], [2.383, 6.585, 18.658], [7.622, 8.471, 20.059], [9.085, 7.07, 22.351], [9.076, 9.64, 23.032], [2.175, 7.687, 20.352], [5.911, 3.937, 16.928], [10.142, 6.677, 16.916], [4.629, 6.323, 13.215], [0.477, 1.446, 18.247], [2.714, 2.354, 19.686], [6.148, 8.834, 14.21], [3.452, 2.48, 14.388], [6.811, 2.068, 17.761], [2.589, 5.356, 13.252], [2.633, 9.346, 12.073], [10.446, 1.447, 13.292], [8.375, 8.609, 14.35], [6.666, 10.111, 16.414], [0.338, 9.899, 12.251], [4.073, 6.645, 17.119], [9.245, 2.893, 16.747]]}, "structure_after_r2SCAN": {"cell_angstrom": [10.5, 10.5, 30.0], "elements": "Si O Si O O O O Si Si Si O Si Si O O O O O Si O O O Si Si O O Si O O Si Si O Si O O O O O Si O O Si O O O O O Si Si O O O O Si Si O O O O O O Si Si O O O O Si O Si O O O Hf Hf O Hf Hf O Hf Hf O O O O O O O O O Hf Hf Hf O O O O O O O Hf Hf Hf Hf O O O O Hf O O O Hf O O Hf O O O O O Hf O O O O O Hf O O O O Hf O Hf Hf Hf Hf O O O O O Hf Pb Pb Pb O O O Pb O O Pb Pb Pb O O Pb O", "tags": "1111100100001101100111010101011000010011100001010010110000011100101110112221112112112111112221111212111212121111121222121121221211121111121112211111111111111111", "positions_angstrom": [[6.402, 6.932, 9.663], [8.242, 9.654, 11.862], [2.25, 5.09, 11.695], [3.475, 1.149, 12.255], [7.228, 0.429, 9.824], [4.228, 0.771, 6.069], [3.615, 0.023, 8.423], [10.245, 6.38, 10.209], [8.544, 1.323, 6.185], [1.654, 8.799, 6.689], [7.317, 7.693, 6.166], [6.32, 3.353, 6.221], [7.725, 4.64, 10.995], [7.278, 3.456, 9.994], [10.498, 6.438, 8.61], [6.615, 5.888, 10.919], [9.091, 5.306, 10.521], [3.289, 8.769, 6.52], [4.272, 9.977, 7.038], [6.733, 8.381, 10.229], [10.375, 2.384, 11.199], [4.474, 0.942, 15.201], [1.027, 1.058, 5.9], [5.886, 3.042, 9.262], [3.034, 5.487, 8.086], [5.053, 1.996, 10.169], [7.544, 6.204, 6.809], [9.829, 7.851, 10.743], [8.376, 9.32, 8.049], [4.941, 1.356, 11.672], [6.614, 3.44, 13.501], [3.107, 3.1, 7.195], [0.102, 6.146, 7.03], [7.594, 2.522, 5.636], [7.888, 10.376, 5.769], [7.229, 2.833, 14.86], [9.104, 5.886, 6.502], [1.35, 9.315, 8.231], [1.211, 2.62, 10.402], [9.799, 10.361, 9.889], [1.0, 5.92, 11.1], [2.081, 4.222, 7.73], [1.308, 1.248, 7.506], [0.946, 4.78, 6.723], [2.177, 1.953, 5.122], [2.199, 3.499, 11.433], [8.712, 1.345, 7.829], [6.897, 9.806, 10.947], [7.343, 9.203, 6.769], [6.665, 4.953, 6.228], [5.863, 2.278, 12.647], [1.139, 9.95, 5.642], [5.583, 10.328, 11.671], [4.056, 5.634, 9.298], [8.544, 0.18, 8.953], [5.803, 9.532, 7.161], [6.145, 2.661, 7.699], [0.892, 7.412, 6.381], [7.179, 6.339, 8.387], [7.74, 4.131, 12.531], [1.339, 3.601, 9.052], [9.748, 9.402, 11.196], [2.012, 0.276, 8.617], [4.918, 3.121, 5.384], [3.513, 5.694, 10.82], [10.025, 1.533, 5.54], [1.853, 1.115, 9.983], [5.439, 10.187, 15.563], [5.032, 4.393, 9.186], [3.613, 2.255, 5.895], [4.861, 7.024, 9.188], [4.264, 9.284, 16.323], [2.175, 10.218, 23.193], [9.181, 8.547, 24.323], [0.442, 6.11, 22.715], [0.477, 4.307, 21.486], [9.24, 3.219, 22.123], [8.119, 1.837, 16.372], [9.19, 5.121, 23.22], [3.1, 5.156, 19.684], [5.765, 8.364, 20.522], [7.432, 7.302, 24.451], [8.137, 8.156, 16.664], [7.494, 1.632, 21.835], [5.679, 2.155, 23.897], [1.862, 1.924, 15.971], [6.003, 10.651, 19.454], [9.378, 5.885, 18.872], [8.979, 2.96, 20.02], [5.546, 2.568, 20.235], [3.922, 0.82, 23.73], [7.423, 0.819, 23.742], [5.678, 8.556, 24.316], [0.524, 6.995, 20.821], [3.89, 4.32, 21.593], [1.238, 9.9, 20.118], [8.61, 0.617, 18.3], [3.934, 9.742, 25.033], [4.627, 5.122, 18.672], [9.182, 2.151, 23.913], [10.066, 3.917, 18.619], [2.442, 2.758, 17.739], [4.181, 0.999, 19.928], [3.942, 6.114, 22.713], [3.937, 6.795, 20.808], [2.18, 2.155, 23.895], [1.518, 4.561, 18.327], [2.17, 7.648, 22.516], [7.445, 9.326, 18.11], [3.797, 1.63, 21.895], [3.906, 3.584, 16.581], [3.977, 9.483, 20.569], [2.109, 3.117, 22.068], [5.692, 5.128, 23.21], [7.285, 6.629, 20.784], [0.421, 0.817, 23.74], [5.672, 7.647, 22.511], [3.931, 7.3, 24.454], [5.502, 4.555, 13.902], [0.427, 9.737, 25.042], [1.104, 9.729, 17.125], [7.301, 1.769, 19.667], [7.421, 9.74, 25.042], [3.318, 0.945, 18.121], [2.191, 5.125, 23.212], [0.432, 7.296, 24.46], [7.427, 4.153, 21.821], [7.446, 6.112, 22.713], [0.451, 1.834, 21.962], [9.077, 0.582, 15.126], [1.961, 10.116, 14.307], [5.68, 10.22, 23.181], [2.619, 10.561, 16.077], [9.578, 8.69, 18.738], [0.187, 10.558, 18.62], [9.082, 7.422, 20.276], [5.683, 3.284, 22.173], [2.178, 8.55, 24.322], [5.804, 8.036, 18.544], [2.484, 7.158, 18.821], [7.665, 9.009, 20.221], [9.184, 7.644, 22.515], [9.175, 10.214, 23.196], [2.255, 8.258, 20.515], [5.942, 4.41, 16.955], [10.226, 7.234, 17.121], [4.716, 6.412, 13.047], [0.584, 2.018, 18.452], [2.798, 2.934, 19.868], [6.147, 9.343, 14.395], [3.444, 2.926, 14.425], [6.842, 2.585, 17.876], [2.682, 5.48, 13.189], [2.671, 9.573, 12.358], [10.706, 1.369, 13.516], [8.336, 8.987, 14.528], [6.649, 10.601, 16.616], [0.336, 9.85, 12.263], [4.142, 7.171, 17.241], [9.296, 3.373, 16.918]]}, "run_times": ["melt and quench of 2 cells with the learned potential PET-MAD, 64 runs (160 atoms): 1,930 to 5,071 s each on 4 vCPUs (AMD EPYC, Intel Xeon).", "r²SCAN relaxation, 128 runs (160 atoms): 90 to 915 s each on 16 vCPUs (AMD EPYC, Intel Xeon).", "HSE06 single point, 4 runs (160 atoms): 415 to 471 s each on 16 vCPUs (AMD EPYC)."]}